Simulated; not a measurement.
{"formula": "ScRh2Si2", "space_group": "I4/mmm", "property": "surface energy and work function", "of": {"face": "(0 0 1)", "terminations": ["Sc, with Si at 1.17 Å beneath it as cut", "Si, with 2 Rh at 1.27 Å beneath it as cut"]}, "method": {"name": "r²SCAN on a slab", "program": "dft", "known_error": "In our r²SCAN tests, work functions were 0.2 eV too low on average and up to 0.7 (37 faces of 16 crystals), and five elements' mean surface energies within 21% of measurement; compounds' are untested."}, "notes": ["The surface stress is rough: in our test on one face of a metal, it went from 0.8 to 1.9 N/m with the mesh and the thickness.", "The cut breaks 25.4 Sc–Rh (3.15 Å), 25.4 Sc–Si (3.04 Å) and 6.4 Si–Si (2.34 Å) bonds per nm², for the two new faces together.", "The slab's two sides differ, so its energy and stress are their means, and any pair of numbers is in the order of the terminations.", "The slab is bare and stoichiometric. A learned potential (PET-OMat) chose its cut and starting positions, from which r²SCAN relaxed it, with its middle held. A reconstruction may have been missed, and no other thickness was tried."], "values": {"mean_surface_energy_J_per_m2": 1.63, "work_function_eV": [3.01, 4.66], "mean_tensile_surface_stress_averaged_over_directions_N_per_m": -0.4, "outer_atoms_move_out_from_slab_middle_A": [{"Sc": -0.44}, {"Si": -0.13}]}, "structure": {"cell": {"a": 3.968, "c": 9.773}, "sites": [["Sc", "2a", 0, 0, 0], ["Rh", "4d", 0, 0.5, 0.25], ["Si", "4e", 0, 0, 0.3803]], "relaxed_in": "r²SCAN", "starting_structure": "a calculated one, made by putting other elements into a structure from the Materials Project or the Crystallography Open Database and relaxing it with the learned potential PET-OMat", "slab": {"atoms": 15, "thickness_A": 14.7, "surface_cell": {"a": 3.97, "b": 3.97, "gamma": 90.0}}}, "ground_state": {"method": "r²SCAN", "program": "dft", "energy_above_hull_meV_per_atom": 0, "magnetic_order": "none"}, "notes_on_the_results": {"notes": ["Another cut of this face gives 1.67 J/m²."]}, "run_times": {"this_property": ["The learned potential PET-OMat, first guess at the structure, which DFT may not use (5 atoms): 10 s on 4 vCPUs (AMD EPYC).", "The learned potential PET-OMat, screening and relaxations of candidate slabs, 3 runs (at most 112 atoms): from 40 s (1 face) to 2.5 min (13 faces) on 16 vCPUs (AMD EPYC), summing to 3.9 min.", "r²SCAN relaxation in a fixed cell, 5 runs (cell with vacuum): from 17 s (15 atoms, 100 k-points, 5 steps) to 97 s (30 atoms, 50 k-points, 5 steps) on 16 vCPUs (Intel Xeon), summing to 4.3 min.", "r²SCAN single point, 4 runs: from 15 s (5 atoms, 14×14×14 k-mesh) to 59 s (5 atoms, 2,548 k-points) on 4 vCPUs (Intel Xeon), summing to 2.8 min.", "r²SCAN single point, 6 runs: from 16 s (10 atoms, 1,372 k-points) to 1.8 min (40 atoms, 84 k-points, cell with vacuum) on 16 vCPUs (Intel Xeon), summing to 5.5 min.", "Together these used 3.8 vCPU-hours.", "These runs were for 5 cuts of its faces together."]}}